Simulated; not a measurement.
{"formula": "Na2BaCeBr8", "space_group": "P2/m", "property": "spin–orbit splittings at the band edges", "method": {"name": "r²SCAN with spin–orbit coupling", "program": "dft", "known_error": "In our tests on 11 semiconductors with no atom heavier than tellurium, r²SCAN's split-off energies were typically 5% under the measured ones (in Carrier and Wei, arXiv:cond-mat/0403409), while its gaps are usually too narrow, and its spin splittings have had only one test against measurement (Sakano et al., arXiv:1205.3005)."}, "notes": ["The bands, and so the gap, were made self-consistent with spin–orbit coupling, with no atom moved.", "The crystal has an inversion, which with time reversal keeps every level twofold, so no band's spins are split.", "Coordinates of k are in the reciprocal axes of the conventional cell.", "The remaining notes are on the crystal's structure and ground state.", "r²SCAN leaves the 4f electron of trivalent Ce at the Fermi level, which can make an insulator a metal. A partly filled 4f shell has several states in r²SCAN, and a calculation can end in one that is up to 0.1 eV per atom above the lowest."], "caution": "Some of these results are doubtful; see the notes after them.", "values": {"r²SCAN_gap_without_the_coupling_eV": 0.33, "r²SCAN_gap_with_the_coupling_eV": 0.24, "valence_top_at": "zone-boundary point k = (0, 0.5, 0)", "conduction_bottom_at": "zone-boundary point k = (0, 0.5, 0)", "valence_spin_splitting_meV": 0, "valence_spin_splitting_coefficient_α_eV_Å": 0, "conduction_spin_splitting_meV": 0, "conduction_spin_splitting_coefficient_α_eV_Å": 0}, "structure": {"cell": {"a": 6.721, "b": 9.197, "c": 6.803, "beta": 90.79}, "sites": [["Na", "2i", 0, 0.2404, 0], ["Ba", "1g", 0.5, 0, 0.5], ["Ce", "1h", 0.5, 0.5, 0.5], ["Br", "2m", 0.2382, 0, 0.1261], ["Br", "2n", 0.2552, 0.5, 0.1674], ["Br", "4o", 0.2546, 0.2838, 0.6529]], "relaxed_in": "r²SCAN+rVV10", "starting_structure": "a calculated one from the Alexandria database"}, "ground_state": {"method": "r²SCAN+rVV10", "program": "dft", "energy_above_hull_meV_per_atom": 78, "magnetic_order": "none"}, "notes_on_the_results": {"notes": ["In so narrow a gap the coupling may have inverted the bands, which this calculation doesn't check.", "Without the coupling, the conduction edge at the zone-boundary point k = (0.5, 0, −0.5) has three levels within 179 meV. With it, the second pair of levels there lies 169 meV higher than the first, and the third 256 meV higher. The closest fit to one threefold level has a split-off energy of 148 meV. That doesn't count as a value, since they may be unrelated f levels of Ce.", "Without the coupling, the valence edge isn't a threefold level that lies clear of the other bands, so it gets no split-off energy.", "The remaining notes are on the crystal's structure and ground state.", "In r²SCAN+rVV10, a gap as narrow as this crystal's is often half the real one, or less.", "Its Ce comes out tetravalent, with no moment, which is doubtful in a compound without N, O, F or Cl: in our tests Ce was trivalent in all 30 such compounds that had a gap and a measured structure, though most of their formulas ask for that. So the real crystal, if it exists, may have moments on Ce, and then a narrower gap or none, whatever the method's usual error."]}, "run_times": {"this_property": ["r²SCAN single point, 2 runs (12 atoms): 14 s (24 k-points) and 45 s (96 k-points) on 4 vCPUs (Intel Xeon).", "r²SCAN single point with band energies (12 atoms, 60 k-points, bands at 87 k-points): 19 s on 16 vCPUs (Intel Xeon).", "r²SCAN single point with band energies (12 atoms, 60 k-points, bands at 10 k-points): 26 s on 4 vCPUs (Intel Xeon).", "r²SCAN+SOC single point with band energies (12 atoms, 36 k-points, with a search for the band edges over many further k-points): 18 s on 16 vCPUs (Intel Xeon).", "Together these used 16 vCPU-minutes."]}}